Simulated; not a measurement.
{"formula": "C16H8F3NS3", "space_group": "P-1", "property": "spin–orbit splittings at the band edges", "method": {"name": "r²SCAN with spin–orbit coupling", "program": "dft", "known_error": "In our tests on 11 semiconductors with no atom heavier than tellurium, r²SCAN's split-off energies were typically 5% under the measured ones (in Carrier and Wei, arXiv:cond-mat/0403409), while its gaps are usually too narrow, and its spin splittings have had only one test against measurement (Sakano et al., arXiv:1205.3005)."}, "notes": ["The bands, and so the gap, were made self-consistent with spin–orbit coupling, with no atom moved.", "The crystal has an inversion, which with time reversal keeps every level twofold, so no band's spins are split.", "Coordinates of k are in the reciprocal axes of the conventional cell."], "caution": "The crystal's structure or ground state is in some doubt; see the notes after the results.", "structure": {"cell": {"a": 4.154, "b": 12.86, "c": 13.436, "alpha": 78, "beta": 88.62, "gamma": 87.47}, "sites": [["C", "2i", 0.0008, 0.277, 0.455], ["C", "2i", 0.0106, 0.2903, 0.9293], ["C", "2i", 0.0766, 0.364, 0.8405], ["C", "2i", 0.0766, 0.3824, 0.452], ["C", "2i", 0.106, 0.1838, 0.9384], ["C", "2i", 0.1119, 0.2281, 0.3762], ["C", "2i", 0.1625, 0.6733, 0.9843], ["C", "2i", 0.1905, 0.7783, 0.46], ["C", "2i", 0.2404, 0.3311, 0.7608], ["C", "2i", 0.2546, 0.4383, 0.3714], ["C", "2i", 0.2769, 0.1516, 0.859], ["C", "2i", 0.2914, 0.2839, 0.2959], ["C", "2i", 0.3485, 0.2253, 0.7687], ["C", "2i", 0.3621, 0.3893, 0.2928], ["C", "2i", 0.4803, 0.8068, 0.3167], ["C", "2i", 0.4822, 0.9081, 0.3365], ["H", "2i", -0.0031, 0.4466, 0.8333], ["H", "2i", -0.0068, 0.4185, 0.5142], ["H", "2i", 0.0475, 0.1258, 1.0065], ["H", "2i", 0.056, 0.1463, 0.3768], ["H", "2i", 0.2839, 0.3872, 0.6902], ["H", "2i", 0.3088, 0.5204, 0.37], ["H", "2i", 0.3758, 0.2452, 0.2354], ["H", "2i", 0.5029, 0.4325, 0.2297], ["N", "2i", 0.3151, 0.7356, 0.387], ["S", "2i", 0.2708, 0.913, 0.4468], ["S", "2i", 0.3254, 0.9848, 0.7383], ["S", "2i", 0.432, 0.0186, 0.8772], ["F", "2i", 0.0385, 0.3612, 0.0783], ["F", "2i", 0.3266, 0.7524, 0.925], ["F", "2i", 0.3735, 0.5922, 0.0172]], "relaxed_in": "r²SCAN+rVV10", "starting_structure": "a measured one from the Crystallography Open Database"}, "values": {"r²SCAN_gap_without_the_coupling_eV": 1.75, "r²SCAN_gap_with_the_coupling_eV": 1.75, "valence_top_at": "zone-boundary point k = (0.5, 0, 0)", "conduction_bottom_at": "zone-boundary point k = (0, 0.5, 0.5)", "valence_spin_splitting_meV": 0, "valence_spin_splitting_coefficient_α_eV_Å": 0, "conduction_spin_splitting_meV": 0, "conduction_spin_splitting_coefficient_α_eV_Å": 0}, "ground_state": {"method": "r²SCAN+rVV10", "program": "dft", "energy_above_hull_meV_per_atom": 270, "magnetic_order": "none"}, "notes_on_the_results": {"notes": ["Without the coupling, neither edge is a threefold level that lies clear of the other bands, so no split-off energy is given.", "The remaining notes are on the crystal's structure and ground state.", "In our tests on crystals of molecules, so narrow a gap in r²SCAN+rVV10 was typically 25 to 40% narrower than HSE06's, which may itself be too narrow."]}, "run_times": {"this_property": ["r²SCAN single point, 2 runs (62 atoms): 6 s (16 k-points) and 33 s (64 k-points) on 16 vCPUs.", "r²SCAN single point with band energies, 3 runs (62 atoms, 16 k-points): from 9 s (bands at 15 k-points) to 58 s (bands at 94 k-points) on 16 vCPUs, summing to 80 s.", "r²SCAN+SOC single point with band energies (62 atoms, 16 k-points, with a search for the band edges over many further k-points): 18 s on 16 vCPUs (AMD EPYC).", "Together these used 37 vCPU-minutes."]}}